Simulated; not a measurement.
{"formula": "Zr0.5Ta0.5C", "space_group": "Fm-3m", "property": "random alloy", "of": {"alloy": "Zr1-xTaxC", "x": 0.5}, "method": {"name": "r²SCAN on a special quasirandom cell of 60 atoms, at 0 K and without the entropy of mixing", "program": "The DFT code, and icet 4.0 for the arrangement", "known_error": "We have no test on such alloys, and in our tests on eight alloys of two metals, the mixing energy missed the measured or fitted one by 17 meV per atom on average, and by 48 in Cu–Au."}, "notes": ["Neither end member was found to have moments, and the cell was calculated without spin.", "The distances are means over each shared site's 6 nearest atoms."], "values": {"mixing_energy_meV_per_atom": -25.9, "interaction_parameter_eV_per_shared_site": -0.207, "formation_energy_eV_per_atom": -0.871, "density_g_per_cm3": 10.25, "volume_Å3_per_atom": 11.99, "volume_above_vegards_law_percent": -0.6, "mean_nearest_neighbour_distances_Å": {"Zr–C": 2.32, "Ta–C": 2.26}}, "structure": {"cell": {"a": 4.578}, "sites": [[{"Zr": 0.5, "Ta": 0.5}, "4a", 0, 0, 0], ["C", "4b", 0.5, 0.5, 0.5]], "relaxed_in": "r²SCAN", "starting_structure": "one between the relaxed ZrC and TaC, both begun in the structure of ZrC, which is a measured one from the Crystallography Open Database"}, "ground_state": {"method": "r²SCAN", "program": "dft", "energy_above_hull_meV_per_atom": 26}, "notes_on_the_results": {"notes": ["Among measured and predicted phases the hull is of ZrTaC2 (R-3m), and lies 52 meV per atom below the end members in this structure, from which the mixing energy is taken.", "The mixing energy takes the end members on the cell's own k-points, and would be −25.3 meV per atom with them on their usual meshes. In our tests on small cells of metals, the k-points left errors of up to 4 meV per atom in the mixing energy.", "The structure is the supercell's average, in ZrC's symmetry, and the atoms lie up to 0.09 Å from its sites. A learned potential took the relaxation's first steps, and DFT finished it.", "The formation energy is relative to bcc Ta, ω-Zr (lower in r²SCAN than its usual form) and graphite.", "The crystal lies 26 meV per atom above another structure of this formula, one from the Materials Project in space group R-3m. That structure has a formation energy of −0.897 eV per atom and 12.0 Å³ per atom, and is listed with 4 atoms in its primitive cell. On its own mesh of k-points, that structure's gap is zero in r²SCAN."]}, "run_times": {"this_property": ["r²SCAN single point, 10 runs (2 atoms): from 2 s (2,000 k-points, spin-polarised, light settings) to 17 s (4,500 k-points) on 4 vCPUs, summing to 66 s.", "r²SCAN single point (60 atoms, 150 k-points): 3.9 min on 16 vCPUs (AMD EPYC).", "r²SCAN relaxation, 4 runs (2 atoms, 4 steps): from 6 s (20×20×20 k-mesh) to 9 s (21×21×21 k-mesh) on 4 vCPUs, summing to 31 s.", "r²SCAN relaxation (60 atoms, 4×4×4 k-mesh, 7 steps): 3.3 min on 16 vCPUs (AMD EPYC).", "r²SCAN single point with band energies, 2 runs (2 atoms): 3 s (12×12×12 k-mesh, bands at 256 k-points) and 6 s (2,000 k-points, bands at 298 k-points) on 4 vCPUs (AMD EPYC).", "The learned potential PET-MAD, first guess at the structure, which DFT may not use (2 atoms): 12 s on 4 vCPUs (AMD EPYC).", "The learned potential PET-MAD, relaxations of the shaken end members, with the choice of their supercell (60 atoms): 29 s on 4 vCPUs (Intel Xeon).", "icet and the learned potential PET-MAD, search for a special quasirandom structure, and its relaxation to start DFT from (60 atoms): 23 s on 4 vCPUs (Intel Xeon).", "Together these used 2.1 vCPU-hours.", "Its runs, timed or not, include those on its pure end members."]}}